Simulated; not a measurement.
{"formula": "Sr8Mn2FeN8", "space_group": "C2/m", "property": "surface energy and work function", "of": {"face": "(1 0 0)", "terminations": ["Sr, with N at 0.20 Å and Sr at 1.27 Å beneath it as cut", "SrN, with Fe at 0.48 Å beneath it as cut"]}, "method": {"name": "r²SCAN on a slab", "program": "dft", "known_error": "In our r²SCAN tests on four faces of Fe and Ni, work functions were 0.25 to 1.0 eV too low, and Fe's mean surface energy matched measurement; other magnets' are untested."}, "notes": ["The slab was started in the crystal's magnetic order, and no other was tried at the face.", "The surface stress is rough: in our test on one face of a metal, it went from 0.8 to 1.9 N/m with the mesh and the thickness.", "The moments are sizes, for each element's outermost atoms, however deep those lie. Each is within a sphere whose radius is about 0.4 of its atom's shortest bond, so a change in that bond at the face changes the value by that alone.", "The cut breaks 15.0 Sr–N (2.51 to 3.03 Å) bonds per nm², for the two new faces together.", "The slab's two sides differ, so its energy and stress are their means, and any pair of numbers is in the order of the terminations.", "The slab is bare and stoichiometric. A learned potential (PET-OMat) chose its cut and starting positions, from which r²SCAN relaxed it, with its middle held. A reconstruction may have been missed, and no other thickness was tried.", "The remaining notes are on the crystal's structure and ground state.", "r²SCAN can give a metal moments that are too large, or that the real one lacks, and can choose the wrong order."], "caution": "Some of these results are doubtful; see the notes after them.", "structure": {"cell": {"a": 18.745, "b": 5.308, "c": 7.527, "beta": 106.21}, "sites": [["Sr", "4i", 0.0964, 0, 0.4667], ["Sr", "4i", 0.1667, 0, 0.9667], ["Sr", "4i", 0.3008, 0, 0.6929], ["Sr", "4i", 0.472, 0, 0.2446], ["Mn", "4i", 0.3122, 0, 0.2929], ["Fe", "2a", 0, 0, 0], ["N", "4i", 0.0251, 0, 0.7825], ["N", "4i", 0.2247, 0, 0.3289], ["N", "4i", 0.3225, 0, 0.075], ["N", "4i", 0.3923, 0, 0.4864]], "relaxed_in": "r²SCAN", "starting_structure": "a calculated one from the Materials Project", "slab": {"atoms": 38, "thickness_A": 18.0, "surface_cell": {"a": 5.31, "b": 7.53, "gamma": 90.0}}}, "values": {"mean_surface_energy_J_per_m2": 0.96, "work_function_eV": [2.55, 2.28], "mean_tensile_surface_stress_averaged_over_directions_N_per_m": 0.6, "outer_atoms_move_out_from_slab_middle_A": [{"Sr": -0.1}, {"N": -1.07, "Sr": -0.53}], "moment_within_spheres_of_topmost_atoms_μB": [{"Mn": 0.81, "Fe": 2.5}, {"Mn": 1.49, "Fe": 1.62}], "their_moment_within_spheres_in_the_crystal_μB": [{"Mn": 1.21, "Fe": 2.5}, {"Mn": 1.21, "Fe": 2.5}]}, "ground_state": {"method": "r²SCAN", "program": "dft", "energy_above_hull_meV_per_atom": 0, "magnetic_order": "ferrimagnetic", "kind_of_order_is_decided_in_this_method": false}, "notes_on_the_results": {"notes": ["Relaxing moves N atoms by up to 1.4 Å, so the values are of a face that has rearranged, and may no longer end as it was cut.", "The final run, on a finer mesh than the relaxation's, leaves forces of up to 0.15 eV/Å, so the moves are rough.", "Another cut of this face gives 0.93 J/m², as the mean of its two sides.", "The remaining notes are on the crystal's structure and ground state.", "The magnetic order is undecided, since the lowest states are too close to rank with confidence.", "Without a U, r²SCAN may turn an insulating nitride with moments into a metal: in our tests HSE06 opened a gap of over 0.3 eV in 12 of 40 such metals."]}, "run_times": {"this_property": ["The learned potential PET-OMat, first guess at the structure, which DFT may not use (19 atoms): 11 s on 4 vCPUs (AMD EPYC).", "The learned potential PET-OMat, screening and relaxations of candidate slabs, 4 runs (at most 96 atoms): from 50 s (1 face) to 6.3 min (13 faces) on 16 vCPUs (AMD EPYC), summing to 10 min.", "r²SCAN relaxation in a fixed cell, 4 runs (spin-polarised, cell with vacuum): from 4.0 min (38 atoms, 35 k-points, 7 steps) to 14 min (76 atoms, 20 k-points, 12 steps) on 16 vCPUs (AMD EPYC), summing to 28 min.", "r²SCAN single point, 7 runs (spin-polarised): from 2.4 min (19 atoms, 624 k-points) to 5.0 min (38 atoms, 88 k-points, cell with vacuum) on 16 vCPUs (AMD EPYC), summing to 29 min.", "r²SCAN single point (76 atoms, 48 k-points, spin-polarised, cell with vacuum): 9.7 min on 32 vCPUs (AMD EPYC).", "Together these used 23 vCPU-hours.", "These runs were for 4 cuts of its faces together."]}}